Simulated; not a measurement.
{"formula": "Cu2Mg3(AsO4)3", "space_group": "C2/c", "property": "Bader charges", "method": {"name": "r²SCAN+U (U = 3 eV on Cu), with Bader's analysis of the density", "program": "our DFT code", "known_error": "In our tests on over 100 crystals, our DFT code's and VASP's mean charges of an element differed by 0.01 e in the median, and by about 0.3 e at most, in perchlorates, where our DFT code's match a calculation with all the electrons."}, "notes": ["Sites are numbered by element in the order of the structure's list, and are given only where an element's atoms differ by 0.05 e or more.", "A Bader charge is not an oxidation state: in a salt it's usually smaller, and in an alloy it also counts how the atoms share the space.", "Our own script averages the atoms' charges, and gives any maximum of the density on a bond between two like atoms of a non-metal or metalloid to those atoms.", "The remaining notes are on the crystal's structure and ground state.", "In our tests on ten oxides and oxychlorides of divalent Cu, the gap in r²SCAN with a U missed measured ones by 0.4 eV on average, and was from 1.0 too narrow to 0.4 too wide.", "r²SCAN+U can choose the wrong magnetic order, or give one to a crystal that really has none."], "caution": "The crystal's structure or ground state is in some doubt; see the notes after the results.", "values": {"mean_charges_e": {"Cu": 0.93, "Mg": 1.78, "As": 2.86, "O": -1.32}, "charges_of_unlike_sites_e": {"Cu1": 0.65, "Cu2": 1.22, "O1": -1.34, "O2": -1.27, "O3": -1.28, "O4": -1.36, "O5": -1.28, "O6": -1.36}, "mean_basin_volumes_Å3": {"Cu": 14.5, "Mg": 4.7, "As": 7.3, "O": 14.3}}, "structure": {"cell": {"a": 11.939, "b": 12.861, "c": 6.71, "beta": 112.87}, "sites": [["Cu", "4a", 0, 0, 0], ["Cu", "4e", 0, 0.4975, 0.25], ["Mg", "4e", 0, 0.7424, 0.25], ["Mg", "8f", 0.2133, 0.1574, 0.62], ["As", "4e", 0, 0.2882, 0.25], ["As", "8f", 0.2328, 0.1175, 0.1234], ["O", "8f", 0.0365, 0.2186, 0.4781], ["O", "8f", 0.107, 0.3812, 0.2656], ["O", "8f", 0.1152, 0.3907, 0.8155], ["O", "8f", 0.162, 0.1726, 0.8792], ["O", "8f", 0.1712, 0.0025, 0.6123], ["O", "8f", 0.2156, 0.1889, 0.3193]], "relaxed_in": "r²SCAN+U (U = 3 eV on Cu)", "starting_structure": "a calculated one from the Materials Project"}, "ground_state": {"method": "r²SCAN+U", "program": "our DFT code", "energy_above_hull_meV_per_atom": 0, "magnetic_order": "antiferromagnetic", "kind_of_order_is_decided_in_this_method": false}, "notes_on_the_results": {"notes": ["The remaining notes are on the crystal's structure and ground state.", "The magnetic order is undecided, since the lowest states are too close to rank with confidence."]}, "run_times": {"this_property": ["Our DFT code, r²SCAN+U single point with Bader charges (40 atoms, 90 k-points, spin-polarised): 3.0 min on 16 vCPUs (AMD EPYC)."]}}